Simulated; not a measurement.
{"subject": "A step of wet etching: the Sn–O bond of Sn(OH)₃–OZn(OH)(H₂O)₂, attacked in water by F⁻, with 3 further water molecules", "context": "The cluster is a free molecule that stands for one site of an oxide of In, Ga, Zn or Sn, such as IGZO or ITO, with no lattice to hold it. A metal starts with at most four neighbours here, fewer than it has in many solids, and so may react far more easily than its film. Its levels include its uptake of water, which is taken to be fast, so they aren't like for like with a nonmetal's. It can take up only the case's own few waters, which it shares with any second metal, so it may still have too few. The etchant is met in ammonium fluoride and buffered HF. Clusters and etchants are crossed systematically, so this needn't be a workable etch, and one step's rate isn't a film's etch rate.", "cluster_smiles": "[OH][Zn](<-[OH2])(<-[OH2])[O:2][Sn:1]([OH])([OH])[OH]", "etchant_smiles": "[F-:3]", "numbered_atoms": "1 is the centre, 2 leaves it, and 3 or an atom like it attacks. Protons on N, O, S and halogens are free to move, so the names are of the starting forms.", "total_charge": -1, "method": {"search": "A learned potential (OrbMol-v2), with a correction for the solvent that we fitted to DFT, searched at random for the complexes, intermediates and saddles, with protons passing directly or by way of the other molecules. It kept only paths on which the named etchant breaks the named bond, though a water may bind the centre too, and which leave the cluster's other bonds whole. So an attack by another of the molecules, on another bond or on a capping group may be faster. It also left out structures with a further bridge to a metal, which can be much lower. Most of that search ran on a quicker network that we taught to copy the potential, which then refined the lowest. A second search tried more of the waters on each metal, and other ways of sharing them and their protons, at the minima and saddles of the likelier paths, and a third did so again at those that then seemed to decide the barrier. DFT converged those that seemed clearly lower, and ωB97M-V chose among them. B3LYP-D4 binds each of a metal's ligands about 10 kJ/mol more weakly than ωB97M-V. That, and its liking for H₃O⁺, were then allowed for in choosing those forms, the paths and the side wells. All structures are closed shells, so no path by way of radicals, or of the solid's own electrons and holes, was searched.", "structures_and_vibrations": "B3LYP-D4 in PySCF, in a C-PCM continuum of water with SMD's radii (but at least 2 Å for metals), then converged the lowest candidates, followed each saddle downhill to both its ends by relaxations in short steps, and gave the vibrations, by differences of its forces. Its basis is def2-SVP on H to F, and def2-TZVP on heavier atoms without the main groups' f functions, with diffuse functions on N, chalcogens and halogens. Every structure, vibration and energy here is from DFT or beyond. ", "energies": "Final energies are single points by PySCF, in the def2-TZVPD basis with density fitting, in SMD's continuum of water at 25 °C, with SMD18's radii for Br and I and at least 2 Å for each metal. Elements past Kr have def2's scalar-relativistic core potentials, and there is no other relativity, no spin–orbit coupling and no counterpoise correction. The second continuum is C-PCM, with 1.2 times the van der Waals radii (1.32 Å for H, and at least 2.4 Å for metals) and no surface tensions. The values in a vacuum are on the same structures. There most ions with two or more negative charges don't bind their last electrons, which only the basis holds in. CCSD(T) is a composite estimate of its basis limit in a vacuum, with ωB97M-V's solvation energy added: Hartree–Fock in quadruple zeta, MP2's correlation extrapolated from triple and quadruple zeta (both by PySCF), and Psi4's DLPNO-CCSD(T) less its local MP2 in triple zeta, with its normal cut-offs, but for a tight one on pairs and looser ones on triples. The bases are jun-cc-pV(n+d)Z for H, B to F and Al to Cl, cc-pwCVnZ for the d block, and aug-cc-pwCVnZ less its highest diffuse shell for the heavier p block, with core potentials from Cu on. The d block's outer cores and the heavier p block's d shells are correlated, and other cores are frozen. On 14 small reactions of ours, the local approximation was 0.014 eV (0.6% of their mean size) from canonical CCSD(T) on average, and at most 0.04 eV (3%), and bound every complex a little too weakly.", "charges_and_bond_orders": "Charges, Wiberg's bond orders (both in intrinsic atomic orbitals) and frontier levels are ωB97M-V's in SMD. Atoms are numbered by their lines in that point's own structure, and angles are in degrees.", "free_energies": "A free energy adds to each method's energy the zero-point and thermal terms of a rigid rotor and harmonic oscillator, with Grimme's free-rotor entropy for soft modes, at 1 mol/L. Each state is the lowest arrangement that was found for it, with no symmetry number or entropy of conformers, so values are for one bond. Changes of conformer and of hydrogen bonds, the moves of protons away from an intermediate's centre or within the reactants' and products' complexes, and a metal's uptake of water are all taken to be fast.", "barriers_and_rates": "The barrier is the largest rise in free energy along the path, from the separate reactants, their complex, or any intermediate that is reached before that rise's top. B3LYP-D4, with estimated thermal terms, judges which minima off the path are so reached. But where such a minimum seemed deep enough to raise the barrier, and its way in lay within about 30 kJ/mol of that top, ωB97M-V at 25 °C settles it for all methods. Every method's barrier is along the path that is lowest by ωB97M-V, which needn't be its own lowest. Rates are Eyring's, with no tunnelling or recrossing. The continuum is that of pure water at 25 °C at every temperature, which is a rough stand-in for a hot or concentrated bath, and its own entropy is counted in the energy. Bringing molecules together costs a gas's entropy here, so a barrier from the separate reactants probably grows too fast with temperature, by roughly 15 kJ/mol in 100 K, and these rates give no reliable activation energy."}, "known_errors": "These calculations missed their check against measurements, in every method. On 31 measured rates of molecules in water, ωB97M-V's barriers are 13 kJ/mol (17%) off on average, which is over a hundredfold in rate. It orders 49 of 53 clearly different pairs of molecules' rates rightly, but its differences are about as far off as the measured ones are large. Against 19 etch rates of Si, Ge and their compounds, each taken as one site's barrier, it's 27 kJ/mol (30%) off, and orders only 16 of 21 clear pairs rightly, so it doesn't predict selectivities. Its 22 activation energies are 30 kJ/mol (51%) too low on average. No molecule tested an oxidation, fluoride's attack on Si, or any bond of Si or Ge but Si–O, and nothing tested HfO₂, ZrO₂, a low-k film or any III–V compound but AlN. For metals, ωB97M-V's barriers are 15 kJ/mol (29%) too low on average for eight exchanges on dissolved Al and Ga. Against nine etch rates of metals' oxides they are 44 (54%) too low, and order only 8 of 14 clear pairs rightly. In our own tests, three new searches in place of the one, with an earlier and less thorough way of following them up, moved 102 barriers by 4 kJ/mol (6%) on average, 13 of them by over 10, and by at most 26. Converging and vibrating the structures again in a triple-zeta basis on every atom moved 21 smaller cases' barriers by 1.2 kJ/mol (1.4%) on average, and by at most 4. The forces leave out the grid's response. Adding it, on a finer grid, moved 34 structures' free energies by 0.3 kJ/mol on average (0.4% of a typical barrier), and by at most 3.", "separate_reactants": {"about": "The zero of every level is the cluster alone at 1 mol/L, and the etchant together with its waters at 1 mol/L, each in the continuum. Its metal has taken up no more water there, so the other levels include any that it then binds.", "cluster": {"centre": "Sn6", "centre's_charge": 1.97, "centre's_neighbours": [{"atoms": "Sn6–O5", "group": "O(Zn), which leaves", "length_ang": 1.933, "bond_order": 0.9, "charge": -1.22, "hydrogen_bonds_accepted": 0}, {"atoms": "Sn6–O7", "group": "OH", "length_ang": 1.982, "bond_order": 0.71, "charge": -0.91, "hydrogen_bonds_accepted": 0, "angle_from_the_leaving_atom": 121}, {"atoms": "Sn6–O8", "group": "OH", "length_ang": 2.014, "bond_order": 0.61, "charge": -0.91, "hydrogen_bonds_accepted": 1, "angle_from_the_leaving_atom": 104}, {"atoms": "Sn6–O9", "group": "OH", "length_ang": 2.008, "bond_order": 0.62, "charge": -0.9, "hydrogen_bonds_accepted": 1, "angle_from_the_leaving_atom": 104}], "highest_filled_eV": -10.259, "lowest_empty_eV": -0.176}, "etchant_with_its_waters": {"molecules": "F⁻ + 3 H₂O", "highest_filled_eV": -11.043, "imaginary_modes_counted_as_real_per_cm": ["44i"]}}, "mechanism": "binding first: the metal takes a new group, beside its waters or in place of one, and the bond breaks afterwards", "lowest_path_found": [{"point": "the reactants' complex", "molecules": "SnZnH₁₂O₉ + F⁻ + H₂O", "free_energy_at_25_C_kJ_per_mol": {"ωB97M-V": -81.4, "PBE0-D3(BJ)": -77.4, "r²SCAN-D4": -94.1, "LC-ωPBE-D3(BJ)": -80.2, "ωB97M-V in C-PCM": -99.0}, "energy_without_thermal_terms_by_ωB97M-V_kJ_per_mol": -155.2, "centre": "Sn6", "centre's_charge": 1.92, "centre's_neighbours": [{"atoms": "Sn6–O5", "group": "OH(Zn), which leaves", "length_ang": 2.169, "bond_order": 0.39, "charge": -1.01, "hydrogen_bonds_accepted": 0}, {"atoms": "Sn6–O7", "group": "OH", "length_ang": 2.11, "bond_order": 0.46, "charge": -0.91, "hydrogen_bonds_accepted": 1, "angle_from_the_leaving_atom": 87}, {"atoms": "Sn6–O8", "group": "OH", "length_ang": 2.064, "bond_order": 0.54, "charge": -1.0, "hydrogen_bonds_accepted": 0, "angle_from_the_leaving_atom": 89}, {"atoms": "Sn6–O9", "group": "OH", "length_ang": 2.064, "bond_order": 0.54, "charge": -1.0, "hydrogen_bonds_accepted": 0, "angle_from_the_leaving_atom": 176}, {"atoms": "Sn6–O11", "group": "OH", "length_ang": 2.095, "bond_order": 0.48, "charge": -0.92, "hydrogen_bonds_accepted": 1, "angle_from_the_leaving_atom": 87}, {"atoms": "Sn6–O12", "group": "OH", "length_ang": 2.067, "bond_order": 0.54, "charge": -1.0, "hydrogen_bonds_accepted": 0, "angle_from_the_leaving_atom": 88}]}, {"point": "saddle 1", "what": "Between the two ends of its descents, Sn6–F10 forms.", "unstable_mode_per_cm": "90i", "that_mode_mostly_changes": ["Sn6–F10"], "free_energy_at_25_C_kJ_per_mol": {"ωB97M-V": -44.3, "PBE0-D3(BJ)": -40.0, "r²SCAN-D4": -55.0, "LC-ωPBE-D3(BJ)": -40.0, "ωB97M-V in C-PCM": -63.2}, "energy_without_thermal_terms_by_ωB97M-V_kJ_per_mol": -126.9, "centre": "Sn6", "centre's_charge": 1.95, "centre's_neighbours": [{"atoms": "Sn6–O5", "group": "OH(Zn), which leaves", "length_ang": 2.094, "bond_order": 0.47, "charge": -0.98, "hydrogen_bonds_accepted": 0}, {"atoms": "Sn6–O7", "group": "OH", "length_ang": 2.037, "bond_order": 0.58, "charge": -0.91, "hydrogen_bonds_accepted": 1, "angle_from_the_leaving_atom": 90}, {"atoms": "Sn6–O8", "group": "OH", "length_ang": 2.041, "bond_order": 0.6, "charge": -0.96, "hydrogen_bonds_accepted": 0, "angle_from_the_leaving_atom": 168}, {"atoms": "Sn6–O9", "group": "OH", "length_ang": 2.033, "bond_order": 0.6, "charge": -0.91, "hydrogen_bonds_accepted": 1, "angle_from_the_leaving_atom": 83}, {"atoms": "Sn6–F10", "group": "F", "length_ang": 3.03, "bond_order": 0.06, "charge": -0.69, "hydrogen_bonds_accepted": 3, "angle_from_the_leaving_atom": 77}, {"atoms": "Sn6–O11", "group": "OH", "length_ang": 2.023, "bond_order": 0.59, "charge": -0.91, "hydrogen_bonds_accepted": 1, "angle_from_the_leaving_atom": 90}]}, {"point": "intermediate 1", "what": "an intermediate with the bond whole, and a new group other than water on the metal", "molecules": "SnZnH₁₀O₈F⁻ + 2 H₂O", "free_energy_at_25_C_kJ_per_mol": {"ωB97M-V": -98.6, "PBE0-D3(BJ)": -88.6, "r²SCAN-D4": -109.7, "LC-ωPBE-D3(BJ)": -92.6, "ωB97M-V in C-PCM": -120.4}, "energy_without_thermal_terms_by_ωB97M-V_kJ_per_mol": -185.1, "centre": "Sn6", "centre's_charge": 1.95, "centre's_neighbours": [{"atoms": "Sn6–O5", "group": "OH(Zn), which leaves", "length_ang": 2.129, "bond_order": 0.43, "charge": -1.0, "hydrogen_bonds_accepted": 0}, {"atoms": "Sn6–O7", "group": "OH", "length_ang": 2.071, "bond_order": 0.52, "charge": -0.92, "hydrogen_bonds_accepted": 1, "angle_from_the_leaving_atom": 87}, {"atoms": "Sn6–O8", "group": "OH", "length_ang": 2.09, "bond_order": 0.49, "charge": -0.91, "hydrogen_bonds_accepted": 1, "angle_from_the_leaving_atom": 81}, {"atoms": "Sn6–O9", "group": "OH", "length_ang": 2.084, "bond_order": 0.49, "charge": -0.92, "hydrogen_bonds_accepted": 1, "angle_from_the_leaving_atom": 95}, {"atoms": "Sn6–F10", "group": "F", "length_ang": 2.048, "bond_order": 0.43, "charge": -0.7, "hydrogen_bonds_accepted": 0, "angle_from_the_leaving_atom": 87}, {"atoms": "Sn6–O11", "group": "OH", "length_ang": 2.052, "bond_order": 0.57, "charge": -0.98, "hydrogen_bonds_accepted": 0, "angle_from_the_leaving_atom": 173}]}, {"point": "saddle 2", "what": "Between the two ends of its descents, Sn6–O5 breaks.", "unstable_mode_per_cm": "100i", "that_mode_mostly_changes": ["O5–Sn6"], "free_energy_at_25_C_kJ_per_mol": {"ωB97M-V": -42.1, "PBE0-D3(BJ)": -38.8, "r²SCAN-D4": -53.8, "LC-ωPBE-D3(BJ)": -38.0, "ωB97M-V in C-PCM": -68.8}, "energy_without_thermal_terms_by_ωB97M-V_kJ_per_mol": -122.0, "centre": "Sn6", "centre's_charge": 1.98, "centre's_neighbours": [{"atoms": "Sn6–O5", "group": "OH(Zn), which leaves", "length_ang": 3.11, "bond_order": 0.07, "charge": -1.1, "hydrogen_bonds_accepted": 1}, {"atoms": "Sn6–O7", "group": "OH", "length_ang": 2.032, "bond_order": 0.58, "charge": -0.9, "hydrogen_bonds_accepted": 1, "angle_from_the_leaving_atom": 81}, {"atoms": "Sn6–O8", "group": "OH", "length_ang": 2.01, "bond_order": 0.64, "charge": -0.96, "hydrogen_bonds_accepted": 0, "angle_from_the_leaving_atom": 167}, {"atoms": "Sn6–O9", "group": "OH", "length_ang": 2.067, "bond_order": 0.51, "charge": -0.91, "hydrogen_bonds_accepted": 1, "angle_from_the_leaving_atom": 91}, {"atoms": "Sn6–F10", "group": "F", "length_ang": 2.05, "bond_order": 0.43, "charge": -0.7, "hydrogen_bonds_accepted": 0, "angle_from_the_leaving_atom": 85}, {"atoms": "Sn6–O11", "group": "OH", "length_ang": 2.0, "bond_order": 0.66, "charge": -0.98, "hydrogen_bonds_accepted": 0, "angle_from_the_leaving_atom": 58}]}, {"point": "the products' complex", "molecules": "SnH₅O₅F²⁻ + ZnH₇O₄⁺ + H₂O", "free_energy_at_25_C_kJ_per_mol": {"ωB97M-V": -83.2, "PBE0-D3(BJ)": -76.5, "r²SCAN-D4": -96.2, "LC-ωPBE-D3(BJ)": -79.7, "ωB97M-V in C-PCM": -99.8}, "energy_without_thermal_terms_by_ωB97M-V_kJ_per_mol": -160.9, "centre": "Sn6", "centre's_charge": 1.95, "centre's_neighbours": [{"atoms": "Sn6–O5", "group": "OH₂(Zn), which leaves", "length_ang": 4.013, "bond_order": 0, "charge": -0.88, "hydrogen_bonds_accepted": 0}, {"atoms": "Sn6–O7", "group": "OH", "length_ang": 2.081, "bond_order": 0.49, "charge": -0.91, "hydrogen_bonds_accepted": 1}, {"atoms": "Sn6–O8", "group": "OH", "length_ang": 2.064, "bond_order": 0.55, "charge": -0.99, "hydrogen_bonds_accepted": 0}, {"atoms": "Sn6–O9", "group": "OH", "length_ang": 2.081, "bond_order": 0.49, "charge": -0.9, "hydrogen_bonds_accepted": 1}, {"atoms": "Sn6–F10", "group": "F", "length_ang": 2.054, "bond_order": 0.42, "charge": -0.72, "hydrogen_bonds_accepted": 0}, {"atoms": "Sn6–O11", "group": "OH", "length_ang": 2.064, "bond_order": 0.55, "charge": -0.99, "hydrogen_bonds_accepted": 0}, {"atoms": "Sn6–O12", "group": "OH", "length_ang": 2.123, "bond_order": 0.43, "charge": -0.86, "hydrogen_bonds_accepted": 2}]}], "barrier": {"at_25_C_kJ_per_mol": {"ωB97M-V": 56.6, "PBE0-D3(BJ)": 49.8, "r²SCAN-D4": 56.0, "LC-ωPBE-D3(BJ)": 54.6, "ωB97M-V in C-PCM": 51.6}, "range_over_the_methods_kJ_per_mol": 6.8, "that_range_as_percent_of_ωB97M-V's_barrier": 12, "by_ωB97M-V_it_runs": "from intermediate 1 to saddle 2", "its_parts_by_ωB97M-V_kJ_per_mol": {"energy_in_a_vacuum": 52.3, "the_continuum": 10.9, "zero_point_energy": -4.2, "thermal_enthalpy": 0.4, "minus_T_times_entropy": -2.8}, "the_same_rise_by_the_structures'_B3LYP-D4_kJ_per_mol": 50.5}, "rates": [{"celsius": 25, "barrier_by_ωB97M-V_kJ_per_mol": 56.6, "log10_of_the_rate_per_second_with_1_mol_per_L_of_etchant": {"ωB97M-V": 2.9, "PBE0-D3(BJ)": 4.1, "r²SCAN-D4": 3.0, "LC-ωPBE-D3(BJ)": 3.2, "ωB97M-V in C-PCM": 3.8}}, {"celsius": 80, "barrier_by_ωB97M-V_kJ_per_mol": 56.6, "log10_of_the_rate_per_second_with_1_mol_per_L_of_etchant": {"ωB97M-V": 4.5, "PBE0-D3(BJ)": 5.5, "r²SCAN-D4": 4.6, "LC-ωPBE-D3(BJ)": 4.8, "ωB97M-V in C-PCM": 5.2}}], "net_reaction": {"about": "That bond's reaction with the neutral reagent, between separate molecules in the continuum with no explicit water, each at 1 mol/L but for water, which is pure. Against eight measured equilibria, ωB97M-V's net reactions are 28 kJ/mol (109%) too favourable for the four in which HF replaces a borate's OH, and 6 (47%) off on average for the rest. Against the NBS tables (Wagman et al., J. Phys. Chem. Ref. Data 11, Suppl. 2, 1982), ωB97M-V in SMD hydrates a lone HF 14 kJ/mol (43%) too weakly, and a water 4 kJ/mol (16%) too strongly, which by itself makes the side with HF too high.", "smiles": "F + [OH][Zn](<-[OH2])(<-[OH2])[O][Sn]([OH])([OH])[OH] >> [OH][Sn]([OH])([OH])[F] + [OH][Zn]([OH])(<-[OH2])<-[OH2]", "free_energy_at_25_C_kJ_per_mol": {"ωB97M-V": -26.1, "PBE0-D3(BJ)": -21.2, "r²SCAN-D4": -22.7, "LC-ωPBE-D3(BJ)": -27.4, "CCSD(T)": -21.7, "ωB97M-V in C-PCM": -11.2}, "energy_without_thermal_terms_by_ωB97M-V_kJ_per_mol": 7.5}, "other_saddles_or_held_points": {"about": "These are the structures' own B3LYP-D4 energies, with no thermal terms, above the reactants' complex. None is on the paths above.", "list": [{"between": ["the products' complex", "an intermediate with the bond whole, and a new group other than water on the metal"], "is_a_saddle": true, "energy_kJ_per_mol": 42.2, "changing_bonds_ang": ["O–Sn 3.19"]}, {"between": ["intermediate 1", "an intermediate with the bond whole, and a new group other than water on the metal"], "is_a_saddle": true, "energy_kJ_per_mol": 43.8, "changing_bonds_ang": ["O–H 1.41", "O–H 1.21", "O–H 1.08", "O–H 1.22"]}]}, "starts_in_the_search": 11048, "series": ["Sn(OH)₃ bound to a metal through O, in which what changes is the group that leaves", "Sn(OH)₃–OZn(OH)(H₂O)₂ with each etchant"], "structures_ang": {"the separate cluster": ["O 1.098 -1.063 3.352", "Zn 0.649 -0.524 1.598", "O 0.234 1.559 1.479", "O -1.304 -1.234 1.210", "O 1.498 -0.805 -0.123", "Sn 0.524 -0.113 -1.642", "O 1.264 -0.214 -3.478", "O -1.283 -0.991 -1.502", "O 0.291 1.840 -1.240", "H 2.000 -0.791 3.575", "H 0.158 1.841 0.530", "H -0.598 1.819 1.905", "H -2.008 -0.744 1.663", "H -1.501 -1.165 0.239", "H 1.357 -1.136 -3.773", "H -1.971 -0.546 -2.026", "H -0.407 2.266 -1.766"], "the reactants' complex": ["O 1.547 -0.851 -0.752", "Zn -0.045 0.131 -1.462", "O 0.524 2.073 -1.561", "O -0.649 -0.615 -3.179", "O -1.231 0.214 0.102", "Sn -0.535 0.958 2.017", "O 0.465 2.472 0.940", "O -1.556 -0.578 2.944", "O 0.240 1.595 3.820", "F -0.399 -3.001 -3.311", "O 1.162 -0.235 1.727", "O -2.220 2.153 2.092", "O 1.243 -3.433 -1.376", "H 1.470 -0.703 0.253", "H 1.409 2.222 -1.931", "H 0.569 2.320 -0.554", "H -1.558 -0.376 -3.420", "H -0.565 -1.679 -3.253", "H 1.343 2.629 1.320", "H -1.990 -1.128 2.275", "H -0.365 2.235 4.224", "H -2.099 0.600 -0.092", "H 1.105 -1.018 2.296", "H 1.492 -1.832 -0.929", "H -2.015 3.017 1.704", "H 2.042 -3.844 -1.739", "H 0.619 -3.327 -2.155"], "saddle 1": ["O 1.254 1.162 3.576", "Zn 0.699 0.157 2.068", "O 1.994 -1.115 1.118", "O -0.821 -1.132 2.512", "O 0.021 1.023 0.395", "Sn -0.386 0.137 -1.458", "O 0.203 -1.672 -0.730", "O -1.203 -0.702 -3.130", "O -1.826 1.568 -1.559", "F -2.165 -1.421 0.436", "O 1.348 0.875 -2.194", "O 3.429 0.499 -0.493", "O -3.588 0.816 0.478", "H 1.980 1.756 3.338", "H 1.385 -1.479 0.406", "H 2.638 -0.562 0.596", "H -1.393 -0.845 3.239", "H -1.423 -1.259 1.691", "H -0.598 -1.969 -0.244", "H -0.839 -1.591 -3.262", "H -2.325 1.474 -2.386", "H -0.559 1.784 0.551", "H 1.502 0.582 -3.106", "H 2.714 0.637 -1.170", "H 4.162 0.085 -0.973", "H -3.139 -0.064 0.531", "H -3.064 1.253 -0.229"], "intermediate 1": ["O 2.776 0.825 1.926", "Zn 1.756 -0.072 0.591", "O 2.109 -1.967 -0.078", "O 1.501 0.978 -1.158", "O -0.162 -0.367 1.050", "Sn -1.519 -1.146 -0.395", "O -2.347 0.750 -0.493", "O -0.321 -2.837 -0.128", "O -0.379 -0.560 -2.038", "F -2.725 -1.636 1.186", "O -2.842 -2.085 -1.651", "O -0.459 2.643 -0.243", "O 0.926 2.835 2.242", "H 3.614 1.149 1.567", "H 1.192 -2.425 -0.115", "H 2.669 -2.503 0.504", "H 0.827 0.380 -1.629", "H 0.934 1.748 -0.898", "H -3.035 0.856 0.182", "H -0.520 -3.502 -0.806", "H -0.017 -1.341 -2.482", "H -0.532 0.439 1.441", "H -3.533 -2.523 -1.131", "H -1.202 1.976 -0.330", "H -0.773 3.453 -0.671", "H 0.424 2.779 1.403", "H 1.640 2.153 2.153"], "saddle 2": ["O 3.243 -0.393 0.644", "Zn 1.452 0.314 0.606", "O 0.924 0.458 -1.411", "O 0.261 -1.267 1.185", "O 0.624 1.908 1.283", "Sn -2.314 1.589 0.316", "O -2.131 -0.141 1.366", "O -4.178 1.812 -0.401", "O -1.676 0.559 -1.358", "F -2.810 2.457 2.105", "O -1.201 3.173 -0.188", "O 0.565 -3.028 -0.845", "O 3.071 -2.107 -1.345", "H 3.901 0.301 0.497", "H -0.089 0.467 -1.461", "H 1.218 -0.320 -1.910", "H 0.266 -1.950 0.462", "H -0.673 -0.913 1.252", "H -2.352 0.016 2.298", "H -4.735 2.286 0.237", "H -2.025 -0.346 -1.365", "H 0.555 1.921 2.248", "H -0.368 2.972 0.312", "H 1.483 -2.734 -1.089", "H 0.014 -2.792 -1.607", "H 3.219 -1.456 -0.585", "H 3.756 -2.784 -1.248"], "the products' complex": ["O -2.219 -3.862 -0.324", "Zn -1.408 -2.148 -0.318", "O -1.210 -1.247 1.510", "O -2.523 -0.667 -1.139", "O 0.415 -1.868 -1.138", "Sn 0.372 2.038 -0.215", "O 0.611 0.625 -1.724", "O 2.385 2.492 -0.180", "O -1.654 1.602 -0.407", "F 0.200 3.485 -1.661", "O -0.132 3.404 1.248", "O 0.637 0.530 1.256", "O 2.220 -1.599 0.874", "H -1.551 -4.554 -0.438", "H -0.936 -1.852 2.216", "H -0.490 -0.522 1.456", "H -2.174 0.264 -0.857", "H -2.546 -0.673 -2.108", "H 1.458 0.773 -2.171", "H 2.838 1.879 0.419", "H -2.160 1.934 0.351", "H 0.489 -0.884 -1.412", "H 0.650 3.922 1.489", "H 0.779 0.958 2.115", "H 1.734 -0.746 1.054", "H 1.122 -1.952 -0.447", "H 3.094 -1.334 0.553"]}, "run_times": ["search by a learned potential (OrbMol-v2) plus a model of solvation (27 atoms): 931 s on 32 vCPUs (AMD EPYC).", "convergence of saddles, with the descents to their ends, by B3LYP-D4 in C-PCM water, in PySCF, 6 runs (27 atoms): 454 to 810 s each on 16 vCPUs (AMD EPYC).", "relaxation of the lowest candidates by B3LYP-D4 in C-PCM water, in PySCF, 5 runs (27 atoms): 360 to 612 s each on 16 vCPUs (AMD EPYC).", "search by a learned potential (OrbMol-v2) plus a model of solvation, 6 runs (10 to 27 atoms): 84 to 1,366 s each on 16 vCPUs (AMD EPYC, Intel Xeon).", "vibrations by B3LYP-D4 in C-PCM water, in PySCF, 6 runs (27 atoms): 640 to 936 s each on 32 vCPUs (AMD EPYC, Intel Xeon).", "def2-TZVPD single points in PySCF, in four functionals in SMD water, and in ωB97M-V also in C-PCM and a vacuum, 10 runs (27 atoms): 564 to 992 s each on 8 vCPUs (AMD EPYC, Intel Xeon).", "relaxation of the lowest candidates by B3LYP-D4 in C-PCM water, in PySCF (17 atoms): 304 s on 8 vCPUs (AMD EPYC).", "vibrations by B3LYP-D4 in C-PCM water, in PySCF (17 atoms): 449 s on 16 vCPUs (AMD EPYC).", "relaxation of the lowest candidates by B3LYP-D4 in C-PCM water, in PySCF, 4 runs (2 to 11 atoms): 12 to 191 s each on 4 vCPUs (AMD EPYC, Intel Xeon).", "vibrations by B3LYP-D4 in C-PCM water, in PySCF, 4 runs (2 to 11 atoms): 7 to 200 s each on 4 vCPUs (AMD EPYC, Intel Xeon).", "search by a learned potential (OrbMol-v2) plus a model of solvation, 2 runs (2 to 8 atoms): 11 to 213 s each on 4 vCPUs (AMD EPYC).", "def2-TZVPD single points in PySCF, in four functionals in SMD water, and in ωB97M-V also in C-PCM and a vacuum, 5 runs (2 to 17 atoms): 11 to 752 s each on 4 vCPUs (AMD EPYC, Intel Xeon)."]}